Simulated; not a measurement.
{"formula": "BaI2", "space_group": "Pnma", "property": "the formation energy and the cohesive energy", "method": {"name": "the RPA on formation and cohesion, starting from the crystal as relaxed in r²SCAN+rVV10", "program": "VASP 6.6.1", "as_run": ["VASP calculated the energy by the RPA, with exact exchange, on r²SCAN's orbitals, for the structure that r²SCAN+rVV10 relaxed, and moved no atom."], "by_quantity": ["formation energy, cohesive energy: RPA"], "in_general": "Exact exchange plus correlation in the random-phase approximation (RPA), on r²SCAN's orbitals, for the relaxed crystal, its elements and most free atoms, without vibrations. It takes metals and magnets. In our tests it missed 41 measured formation enthalpies by 0.05 eV per atom on average, and r²SCAN by 0.07. Twelve light insulators' cohesive energies were 0.1 to 0.4 eV per atom below the measurements in Goldzak et al. (2022). VASP gives the exchange and correlation energies. In a second check, our DFT code repeats them for the crystal and most elements, but no free atom. Our own scripts combine and extrapolate runs with several cutoffs, k-meshes, boxes and frozen cores.", "caveats": ["The error is judged from the changes with the k-mesh and from tests against a second program. The cohesive energy's error also has an allowance for the free atoms, which is largest, and partly a guess, for an open d shell. Both errors leave out the RPA's own error.", "The RPA's orbitals, r²SCAN's and not PBEsol's, were chosen here partly because they matched measured energies and volumes slightly better, in tests that may have included this crystal."]}, "notes": ["VASP calculated the energy by the RPA, with exact exchange, on r²SCAN's orbitals, for the structure that r²SCAN+rVV10 relaxed, and moved no atom.", "The exact exchange has a correction for the frozen outer core of I, from separate runs with and without those shells in the valence.", "The error is judged from the changes with the k-mesh and from tests against a second program. The cohesive energy's error also has an allowance for the free atoms, which is largest, and partly a guess, for an open d shell. Both errors leave out the RPA's own error. Between two forms of one formula the elements cancel, which usually leaves an error of 0.01 to 0.025 eV per atom. The calculations went as far as 12 k-points for BaI₂, with reduced cutoffs on the finest mesh."], "structure": {"cell": {"a": 8.886, "b": 5.272, "c": 10.692}, "sites": [["Ba", "4c", 0.2493, 0.25, 0.1213], ["I", "4c", 0.027, 0.25, 0.8316], ["I", "4c", 0.1439, 0.25, 0.431]], "relaxed_in": "r²SCAN+rVV10", "starting_structure": "a measured one from the Crystallography Open Database"}, "values": {"formation_energy_by_the_RPA_in_eV_per_atom": -2.11, "cohesive_energy_by_the_RPA_in_eV_per_atom": 3.5}, "notes_on_the_results": {"notes": ["Formation energy by the RPA: −2.11 ± 0.03 eV per atom, from bcc Ba (space group Im-3m) and solid I₂ (space group Cmce), whose energies were found beforehand. Solid Ba and I are as r²SCAN+rVV10 relaxed them.", "r²SCAN+rVV10 itself gives a formation energy of −2.097 eV per atom.", "Cohesive energy by the RPA: 3.50 ± 0.05 eV per atom, from free atoms, without zero-point motion. For comparison, it gives 1.80 for bcc Ba and 1.18 for solid I₂, in eV per atom.", "r²SCAN+rVV10 itself gives a cohesive energy of 3.81 eV per atom. On the same structure as the RPA, exact exchange alone gives 2.6 eV per atom. All of these leave out spin–orbit coupling, which lowers a free atom of I, whose shell is open. That alone would make a measured cohesive energy lower, by up to about 0.21 eV per atom."], "on_the_method": {"uncertainty_of_the_calculation": {"formation energy": "0.03 eV per atom", "cohesive energy": "0.05 eV per atom"}}}, "run_times": {"this_calculation": ["Choice of k-meshes: 1 s on 4 vCPUs (Intel Xeon).", "VASP, r²SCAN ground state, 4 runs (12 atoms): from 34 s (2 k-points) to 5.7 min (6×6×6 k-mesh) on 16 vCPUs, summing to 7.9 min.", "VASP, RPA@r²SCAN total energy with its ground state (12 atoms, 2 k-points, 400 eV cutoff, all bands, 267 eV response cutoff): 84 min on 32 vCPUs (AMD EPYC).", "VASP, EXX@r²SCAN energy with its ground state, 2 runs (12 atoms, 2 k-points): 70 s to 1.9 min each on 16 vCPUs.", "VASP, RPA@r²SCAN total energy at reduced cutoffs with its ground state, 3 runs (12 atoms, 320 eV cutoff, bands to 220 eV, 150 eV response cutoff): from 6.8 min (2 k-points) to 81 min (12 k-points) on 32 vCPUs (AMD EPYC), summing to 2.1 h.", "Together these used 113 vCPU-hours."]}}